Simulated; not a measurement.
{"formula": "La6Sb3AsP2", "space_group": "C2/m", "property": "orbital make-up of the electronic states", "method": {"name": "r²SCAN+rVV10, with Löwdin's projections of the states", "program": "our DFT code", "known_error": "In our tests on 61 crystals, our DFT code and VASP agreed within 0.05 eV on a centre and 1 point on a share nine times in ten, but another choice of orbitals often changes a share by 10 to 60% of itself, and typically moves a centre by 0.1 eV, or by 0.3 for an early metal's d and 0.7 for a metal's p."}, "notes": ["Our DFT code projects the states on free atoms' orbitals, made orthogonal by Löwdin's method, and our own script averages over energy, so counts and shares are approximate.", "A shell's centre is the mean energy of the middle 80% of its filled states, over all its element's atoms, and its marks are the means around their 10% and 90% points. Its count includes its share of the bonds, so a formally empty shell has one too.", "Energies are from the Fermi level, and states are counted down to −12 eV, or −17 for La 5d, Sb 5s, Sb 5p, As 4s, As 4p and P 3p. A shell may have gaps between its marks, so its centre is a mean and needn't be a level. Weight in a distant band can pull a mark far out, and the centre too.", "Densities of states are of both spins, and are converged to about 5%, except beside narrow peaks and in dips. Those at the Fermi level are averaged over about 0.1 eV, so beside a steep edge they take in its tail.", "The rest of the states lies in shells that aren't named, such as most elements' outer s, or in no orbital, as between the atoms. Most metals' empty p shells aren't projected on, so their neighbours' counts and shares take in part of that weight.", "The d shell of La is wide enough to take in part of the neighbours' states, so its weight in the filled states and at the Fermi level can be too high.", "The f shell of La is empty in the free atom, so its count is mixed in from other states, and its weight in the filled states and at the Fermi level depends much on the projection.", "These states are calculated without spin–orbit coupling, which would split Sb 5p."], "structure": {"cell": {"a": 19.481, "b": 4.447, "c": 8.949, "beta": 103.77}, "sites": [["La", "4i", 0.164, 0, 0.5954], ["La", "4i", 0.1712, 0, 0.0722], ["La", "4i", 0.495, 0, 0.257], ["Sb", "2a", 0, 0, 0], ["Sb", "4i", 0.3339, 0, 0.6672], ["As", "2c", 0, 0, 0.5], ["P", "4i", 0.3328, 0, 0.166]], "relaxed_in": "r²SCAN+rVV10", "starting_structure": "a calculated one from the Alexandria database"}, "values": {"filled_shells": {"La 5d": {"electrons_per_atom": 1.9, "centre_eV": null, "lower_mark_eV": null, "upper_mark_eV": -0.8}, "La 4f": {"electrons_per_atom": 0.2, "centre_eV": -1.22, "lower_mark_eV": -4.0, "upper_mark_eV": -0.4}, "Sb 5s": {"electrons_per_atom": 1.5, "centre_eV": -8.29, "lower_mark_eV": -8.6, "upper_mark_eV": -8.0}, "Sb 5p": {"electrons_per_atom": 3.8, "centre_eV": -1.47, "lower_mark_eV": -2.9, "upper_mark_eV": -0.6}, "As 4s": {"electrons_per_atom": 1.5, "centre_eV": -9.82, "lower_mark_eV": -9.9, "upper_mark_eV": -9.4}, "As 4p": {"electrons_per_atom": 3.9, "centre_eV": -1.84, "lower_mark_eV": -3.2, "upper_mark_eV": -0.9}, "P 3p": {"electrons_per_atom": 4.0, "centre_eV": -1.91, "lower_mark_eV": -2.9, "upper_mark_eV": -1.1}}, "states_at_the_fermi_level_per_eV_per_atom": 0.072, "mean_states_per_eV_per_atom_in_ranges_from_the_fermi_level": {"−1.5 to 0 eV": 0.8, "−0.3 to 0 eV": 0.095, "0 to 0.3 eV": 0.075, "0 to 1.5 eV": 0.29}, "shares_at_the_fermi_level_percent": {"La 5d": 45, "Sb 5p": 29, "La 4f": 10, "P 3p": 8, "As 4p": 5, "the rest": 2}, "states_at_the_fermi_level_per_eV_per_atom_of_its_element": {"La 5d": 0.065, "La 4f": 0.015, "Sb 5s": 0.0, "Sb 5p": 0.084, "As 4s": 0.0, "As 4p": 0.043, "P 3p": 0.034}}, "ground_state": {"method": "r²SCAN+rVV10", "program": "our DFT code", "energy_above_hull_meV_per_atom": 26, "magnetic_order": "none"}, "notes_on_the_results": {"notes": ["Part of La 5d lies far down, among the s bands, which pull its lower mark down to −7.8 eV, and can pull its centre too, which comes out at −2.20 eV, so neither is given as a value.", "Within 1.5 eV of the Fermi level the density of states, per eV and atom and averaged over about 0.1 eV, is highest (1.65) at −1.45 eV. It stays above half of that from −2.08 to −0.68 eV, which reaches beyond those 1.5 eV. Within 1.5 eV of the Fermi level it is lowest (0.059) at +0.05 eV."]}, "run_times": {"this_property": ["Our DFT code, r²SCAN+rVV10 single point with density of states (12 atoms, 256 k-points, 1,800-point k-mesh for the density of states): 70 s on 16 vCPUs (AMD EPYC)."]}}